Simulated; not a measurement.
{"formula": "Ti2IrAu", "space_group": "P4/mmm", "property": "altermagnetism and spin splitting", "method": {"name": "r²SCAN", "program": "dft", "known_error": "Its classing of a given order agreed with a second analysis for all 137 antiferromagnets in our tests, so it is as sure as the calculated order and structure."}, "notes": ["The values leave out spin–orbit coupling.", "The remaining notes are on the crystal's structure and ground state.", "r²SCAN can give a metal moments that are too large, or that the real one lacks, and can choose the wrong order."], "structure": {"cell": {"a": 2.911, "c": 7.5}, "sites": [["Ti", "2g", 0, 0, 0.2309], ["Ir", "1c", 0.5, 0.5, 0], ["Au", "1d", 0.5, 0.5, 0.5]], "relaxed_in": "r²SCAN", "starting_structure": "a calculated one from the Alexandria database"}, "values": {"is_altermagnet": false, "largest_spin_moment_within_a_sphere_μB": 0.54}, "ground_state": {"method": "r²SCAN", "program": "dft", "energy_above_hull_meV_per_atom": 32, "magnetic_order": "antiferromagnetic"}, "notes_on_the_results": {"notes": ["In the calculated order, spins are parallel out to 2.91 Å, and opposed in all of the Ti–Ti pairs at 3.46 Å and in none at 4.04 Å. The real crystal's pattern can be another.", "It isn't an altermagnet, since a translation takes one spin's atoms to the other's, which makes the two spins' bands the same at every k-point. None of the orders that were searched is one."]}}